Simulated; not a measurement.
{"formula": "Ti3Ru2Zn", "space_group": "P4/mmm", "property": "orbital make-up of the electronic states", "method": {"name": "r²SCAN, with Löwdin's projections of the states", "program": "our DFT code", "known_error": "In our tests on 61 crystals, our DFT code and VASP agreed within 0.05 eV on a centre and 1 point on a share nine times in ten, but another choice of orbitals often changes a share by 10 to 60% of itself, and typically moves a centre by 0.1 eV, or by 0.3 for an early metal's d and 0.7 for a metal's p."}, "notes": ["Our DFT code projects the states on free atoms' orbitals, made orthogonal by Löwdin's method, and our own script averages over energy, so counts and shares are approximate.", "A shell's centre is the mean energy of the middle 80% of its filled states, over all its element's atoms, and its marks are the means around their 10% and 90% points. Its count includes its share of the bonds, so a formally empty shell has one too.", "In our tests against measurement (in arXiv:1505.05245 and arXiv:2007.11150), r²SCAN put the d states of Zn and Cd 1.6 to 3.2 eV too high.", "Energies are from the Fermi level, and states are counted down to −12 eV, or −17 for Ti 3d and Zn 3d. A shell may have gaps between its marks, so its centre is a mean and needn't be a level. Weight in a distant band can pull a mark far out, and the centre too.", "Densities of states are of both spins, and are converged to about 5%, except beside narrow peaks and in dips. Those at the Fermi level are averaged over about 0.1 eV, so beside a steep edge they take in its tail.", "The rest of the states lies in shells that aren't named, such as most elements' outer s, or in no orbital, as between the atoms. Most metals' empty p shells aren't projected on, so their neighbours' counts and shares take in part of that weight."], "values": {"filled_shells": {"Ti 3d": {"electrons_per_atom": 2.9, "centre_eV": -2.31, "lower_mark_eV": -4.5, "upper_mark_eV": -0.5}, "Ru 4d": {"electrons_per_atom": 7.4, "centre_eV": -3.08, "lower_mark_eV": -4.5, "upper_mark_eV": -1.7}, "Zn 3d": {"electrons_per_atom": 9.9, "centre_eV": -7.37, "lower_mark_eV": -7.6, "upper_mark_eV": -7.1}}, "states_at_the_fermi_level_per_eV_per_atom": 0.19, "mean_states_per_eV_per_atom_in_ranges_from_the_fermi_level": {"−1.5 to 0 eV": 0.57, "−0.3 to 0 eV": 0.3, "0 to 0.3 eV": 0.31, "0 to 1.5 eV": 1.28}, "shares_at_the_fermi_level_percent": {"Ti 3d": 62, "Ru 4d": 12, "Zn 3d": 1, "the rest": 25}, "states_at_the_fermi_level_per_eV_per_atom_of_its_element": {"Ti 3d": 0.24, "Ru 4d": 0.072, "Zn 3d": 0.006}}, "structure": {"cell": {"a": 3.087, "c": 9.237}, "sites": [["Ti", "1a", 0, 0, 0], ["Ti", "2g", 0, 0, 0.3272], ["Ru", "2h", 0.5, 0.5, 0.1669], ["Zn", "1d", 0.5, 0.5, 0.5]], "relaxed_in": "r²SCAN", "starting_structure": "a calculated one from the Alexandria database"}, "ground_state": {"method": "r²SCAN", "program": "our DFT code", "energy_above_hull_meV_per_atom": 18, "magnetic_order": "none"}, "notes_on_the_results": {"notes": ["Within 1.5 eV of the Fermi level the density of states, per eV and atom and averaged over about 0.1 eV, is highest (2.65) at +1.00 eV. Within 1.5 eV of the Fermi level it is lowest (0.16) at −0.05 eV."]}, "run_times": {"this_property": ["Our DFT code, r²SCAN single point with density of states (6 atoms, 576 k-points, 3,087-point k-mesh for the density of states): 21 s on 4 vCPUs (AMD EPYC)."]}}